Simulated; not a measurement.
{"material": "amorphous SnO₂ on Si", "family": "amorphous insulators on silicon, germanium and other cubic channels", "design": {"channel": "Si", "host": "Sn", "guest": null, "share": 0.5, "nitrogen": 0}, "what": "one periodic stack of amorphous SnO₂ and Si(001), with two interfaces", "formula": "Sn40O96Si88", "method": "A stack is periodic, with two abrupt interfaces on Si(001), and has no native oxide, interlayer, hydrogen or fixed charge. The insulator has just enough extra anions to take the electrons of the faces' cut bonds. The insulator was melted and quenched between the faces by the learned potential PET-MAD, with every mass set to 25 u, under restraints that keep the channel whole, its back bonds free of anions, the anions apart and the film unpolarised. Then r²SCAN relaxed it for up to about eight steps at one k-point, with the channel's inner planes held, and lined up the two sides by the potentials at their atoms. The insulator's edges are medians over 6 cells of the glass alone, which PET-MAD quenched and r²SCAN relaxed. They are from PBE0 with 1/ε∞ of exact exchange, in one snapshot of PET-MAD's zero-point and 300 K vibrations. The channel's edges are HSE06's at r²SCAN's lattice, with the valence edge raised as spin–orbit coupling raises r²SCAN's. The code is our DFT code, but for the channel's lattice and spin–orbit shift and the glass's ε∞, which are VASP's.", "check_against_measurements": {"summary": "This method failed its check, against internal photoemission from one group on 12 channels and photoemission from seven groups on silicon. Between channels, a change in the insulator's conduction edge over the channel's valence edge was 0.68 eV off (root mean square), where 0.5 was allowed and predicting no change gives 0.70. A change of insulator was 0.69 eV off for electrons, against 0.64, and 0.87 for holes, against 0.92. Without silica, both were about twice as far off as predicting no change. Against internal photoemission, the conduction edges of insulators other than silica lay 0.5 eV too low on silicon, on average, and 0.5 eV too high on germanium. Barriers for holes were 0.7 eV too high on average, and Al₂O₃'s and HfO₂'s on silicon 0.9 to 2.3 eV too high. Nine of the alloy channels weren't compared, SiGe among them. The channel's gap, which the barrier for electrons subtracts, is unchecked, as are the density, the permittivity and the bonds.", "properties": {}}, "caveats": ["The potential feels no long-range field, and it sets where the ions near the interface end up, and so the interface's dipole. Melting eight pairs again in r²SCAN moved their mean barriers by up to 0.7 eV, and the standard errors leave that out.", "A stack has a gap if r²SCAN gives it over 0.3 eV at its one k-point. The others are averaged in, and the mean is unsound if they are the majority.", "By our own rule, a cell is partly crystallised if its cations' strongest Bragg peak is over half a perfect crystal's. Glassy ones have 0.15 to 0.4 of it, and some lie between.", "The hybrid's gaps of these glasses can miss those of real films by about 2 eV either way. Silica's is 9.9 eV against a measured 8.9 (Afanas'ev and Stesmans, 2000)."], "this_stack": {"electron_barrier_ev": null, "hole_barrier_ev": null, "r2scan_gap_at_one_k_point_ev": 0.028}, "mean_of_all_stacks": {"electron_barrier_ev": null, "hole_barrier_ev": null, "percent_with_a_gap": 20.0}, "partly_crystallised": false, "strongest_bragg_peak_of_the_cations": 0.318, "mean_atom_of_the_channel_faces": {"bonds_to_insulator_anions": 2.062, "bonds_to_insulator_cations": 0.0, "bonds_along_the_face": 0.0, "share_with_under_four_bonds": 0.0}, "largest_force_left_ev_angstrom": 0.043, "quench_ps": 14.7, "structure_from_learned_potential": {"lattice_angstrom": [[10.88, 0.0, 0.0], [0.0, 10.88, 0.0], [0.0, 0.0, 31.834]], "sites_fractional": [["Si", 0.9716, 0.9714, 0.4266], ["Si", 0.2739, 0.2556, 0.4345], ["Si", 0.9874, 0.4822, 0.4291], ["Si", 0.2377, 0.7992, 0.437], ["Si", 0.4746, 0.9732, 0.4267], ["Si", 0.7859, 0.2718, 0.4324], ["Si", 0.4775, 0.4668, 0.4309], ["Si", 0.7541, 0.7762, 0.4335], ["Si", 0.1253, 0.3632, 0.389], ["Si", 0.3742, 0.1229, 0.3864], ["Si", 0.114, 0.8729, 0.383], ["Si", 0.3748, 0.6045, 0.3867], ["Si", 0.6301, 0.3684, 0.3902], ["Si", 0.8728, 0.1236, 0.3865], ["Si", 0.6195, 0.8701, 0.3847], ["Si", 0.8679, 0.6261, 0.39], ["Si", 0.0005, 0.2452, 0.3432], ["Si", 0.2461, 0.0007, 0.3427], ["Si", 0.9939, 0.7416, 0.3425], ["Si", 0.2434, 0.4915, 0.3428], ["Si", 0.5026, 0.2492, 0.344], ["Si", 0.7453, 0.0003, 0.3428], ["Si", 0.4952, 0.7429, 0.343], ["Si", 0.7465, 0.5002, 0.3448], ["Si", 0.125, 0.125, 0.299], ["Si", 0.375, 0.375, 0.299], ["Si", 0.125, 0.625, 0.299], ["Si", 0.375, 0.875, 0.299], ["Si", 0.625, 0.125, 0.299], ["Si", 0.875, 0.375, 0.299], ["Si", 0.625, 0.625, 0.299], ["Si", 0.875, 0.875, 0.299], ["Si", 0.0, 0.0, 0.2563], ["Si", 0.25, 0.25, 0.2563], ["Si", 0.0, 0.5, 0.2563], ["Si", 0.25, 0.75, 0.2563], ["Si", 0.5, 0.0, 0.2563], ["Si", 0.75, 0.25, 0.2563], ["Si", 0.5, 0.5, 0.2563], ["Si", 0.75, 0.75, 0.2563], ["Si", 0.125, 0.375, 0.2136], ["Si", 0.375, 0.125, 0.2136], ["Si", 0.125, 0.875, 0.2136], ["Si", 0.375, 0.625, 0.2136], ["Si", 0.625, 0.375, 0.2136], ["Si", 0.875, 0.125, 0.2136], ["Si", 0.625, 0.875, 0.2136], ["Si", 0.875, 0.625, 0.2136], ["Si", 0.0, 0.25, 0.1709], ["Si", 0.25, 0.0, 0.1709], ["Si", 0.0, 0.75, 0.1709], ["Si", 0.25, 0.5, 0.1709], ["Si", 0.5, 0.25, 0.1709], ["Si", 0.75, 0.0, 0.1709], ["Si", 0.5, 0.75, 0.1709], ["Si", 0.75, 0.5, 0.1709], ["Si", 0.125, 0.125, 0.1282], ["Si", 0.375, 0.375, 0.1282], ["Si", 0.125, 0.625, 0.1282], ["Si", 0.375, 0.875, 0.1282], ["Si", 0.625, 0.125, 0.1282], ["Si", 0.875, 0.375, 0.1282], ["Si", 0.625, 0.625, 0.1282], ["Si", 0.875, 0.875, 0.1282], ["Si", 0.0004, 0.9981, 0.0859], ["Si", 0.2507, 0.2505, 0.0834], ["Si", 0.9978, 0.503, 0.0835], ["Si", 0.246, 0.7527, 0.0843], ["Si", 0.4962, 0.004, 0.0837], ["Si", 0.7486, 0.2525, 0.0846], ["Si", 0.5004, 0.5019, 0.0859], ["Si", 0.7464, 0.7535, 0.0864], ["Si", 0.1247, 0.3789, 0.0405], ["Si", 0.3764, 0.1269, 0.0373], ["Si", 0.1205, 0.8759, 0.0399], ["Si", 0.3782, 0.6314, 0.044], ["Si", 0.6241, 0.3795, 0.0417], ["Si", 0.8752, 0.1236, 0.0446], ["Si", 0.6208, 0.8753, 0.0431], ["Si", 0.8702, 0.6343, 0.0425], ["Si", 0.0155, 0.2284, 0.0012], ["Si", 0.2228, 0.02, 0.9963], ["Si", 0.9687, 0.7779, 0.996], ["Si", 0.2773, 0.4886, 0.0016], ["Si", 0.4846, 0.2799, 0.9955], ["Si", 0.7618, 0.9855, 0.0023], ["Si", 0.5097, 0.7418, 0.9971], ["Si", 0.7206, 0.5345, 0.0009], ["O", 0.8071, 0.7804, 0.5472], ["O", 0.0616, 0.1066, 0.5458], ["O", 0.5504, 0.8022, 0.7805], ["O", 0.4559, 0.7968, 0.9538], ["O", 0.6924, 0.4516, 0.7943], ["O", 0.5143, 0.2644, 0.5219], ["Sn", 0.6375, 0.2232, 0.6858], ["O", 0.7097, 0.6395, 0.6201], ["O", 0.682, 0.0501, 0.9669], ["O", 0.8041, 0.4735, 0.876], ["O", 0.5474, 0.2558, 0.9507], ["Sn", 0.1187, 0.0339, 0.794], ["O", 0.6814, 0.0505, 0.5591], ["O", 0.0177, 0.2705, 0.6153], ["O", 0.4619, 0.1681, 0.6655], ["O", 0.3418, 0.7035, 0.7028], ["O", 0.7952, 0.1716, 0.651], ["O", 0.2217, 0.1426, 0.6601], ["O", 0.5472, 0.0131, 0.4689], ["Sn", 0.3322, 0.0126, 0.6867], ["O", 0.1844, 0.9331, 0.5961], ["Sn", 0.3477, 0.3064, 0.5362], ["O", 0.2127, 0.7661, 0.8858], ["O", 0.6114, 0.633, 0.9896], ["O", 0.9008, 0.8424, 0.6998], ["O", 0.4692, 0.8333, 0.859], ["O", 0.2504, 0.9519, 0.9526], ["O", 0.9395, 0.275, 0.9616], ["O", 0.0049, 0.3114, 0.8551], ["O", 0.9588, 0.6628, 0.8532], ["Sn", 0.9108, 0.3411, 0.9052], ["O", 0.0021, 0.5, 0.9236], ["Sn", 0.1275, 0.7084, 0.8256], ["O", 0.9877, 0.9912, 0.6346], ["Sn", 0.9344, 0.2556, 0.7508], ["Sn", 0.1444, 0.6084, 0.913], ["O", 0.2284, 0.4248, 0.771], ["Sn", 0.3344, 0.2896, 0.6393], ["O", 0.0123, 0.365, 0.7018], ["O", 0.4835, 0.9273, 0.7124], ["Sn", 0.1794, 0.0308, 0.5078], ["Sn", 0.6922, 0.8823, 0.5799], ["O", 0.2896, 0.7426, 0.7918], ["O", 0.8671, 0.8861, 0.9869], ["Sn", 0.395, 0.3975, 0.7501], ["O", 0.0374, 0.59, 0.5535], ["Sn", 0.1772, 0.6142, 0.5093], ["O", 0.8854, 0.3794, 0.4457], ["Sn", 0.3402, 0.8322, 0.5762], ["O", 0.0894, 0.6342, 0.7682], ["Sn", 0.4956, 0.7727, 0.675], ["O", 0.6485, 0.5481, 0.5509], ["Sn", 0.6189, 0.1267, 0.5082], ["O", 0.2764, 0.0091, 0.8355], ["O", 0.7493, 0.9303, 0.8054], ["O", 0.3569, 0.8892, 0.4431], ["Sn", 0.8542, 0.6225, 0.9138], ["O", 0.3523, 0.4165, 0.6871], ["O", 0.5458, 0.2772, 0.7383], ["O", 0.5021, 0.0449, 0.7973], ["O", 0.3332, 0.9633, 0.5306], ["O", 0.1135, 0.6406, 0.689], ["O", 0.1217, 0.1287, 0.988], ["Sn", 0.5814, 0.5003, 0.6083], ["O", 0.7989, 0.1957, 0.8932], ["Sn", 0.6618, 0.8213, 0.8546], ["O", 0.6664, 0.3774, 0.6458], ["Sn", 0.6394, 0.6268, 0.7656], ["Sn", 0.8512, 0.6246, 0.5747], ["O", 0.1684, 0.7871, 0.4829], ["O", 0.8321, 0.6233, 0.7605], ["O", 0.445, 0.0574, 0.9009], ["Sn", 0.847, 0.5376, 0.8181], ["O", 0.3743, 0.3808, 0.9886], ["O", 0.9638, 0.4246, 0.7827], ["Sn", 0.8026, 0.7209, 0.6681], ["O", 0.2912, 0.6624, 0.427], ["O", 0.266, 0.2153, 0.5839], ["O", 0.2466, 0.5722, 0.9609], ["O", 0.1788, 0.5405, 0.8535], ["Sn", 0.0874, 0.8227, 0.6358], ["O", 0.7024, 0.9879, 0.8804], ["Sn", 0.1859, 0.7678, 0.7354], ["O", 0.648, 0.7194, 0.7064], ["Sn", 0.3617, 0.8867, 0.9089], ["O", 0.3503, 0.6759, 0.5335], ["O", 0.2033, 0.4384, 0.6268], ["O", 0.8626, 0.5465, 0.6807], ["O", 0.2095, 0.432, 0.5341], ["O", 0.4123, 0.8926, 0.6348], ["O", 0.8914, 0.4542, 0.5976], ["Sn", 0.5481, 0.665, 0.5144], ["O", 0.733, 0.7521, 0.9075], ["Sn", 0.8277, 0.0747, 0.8424], ["O", 0.4844, 0.5517, 0.7517], ["O", 0.5039, 0.5328, 0.4754], ["Sn", 0.8669, 0.3584, 0.6562], ["O", 0.7877, 0.1979, 0.796], ["O", 0.0831, 0.8564, 0.7846], ["O", 0.7468, 0.2088, 0.4765], ["Sn", 0.6253, 0.9595, 0.7586], ["O", 0.1779, 0.89, 0.6866], ["O", 0.9981, 0.0272, 0.8419], ["Sn", 0.397, 0.163, 0.8474], ["O", 0.0981, 0.2125, 0.7832], ["O", 0.7012, 0.0579, 0.7146], ["O", 0.785, 0.3126, 0.7159], ["Sn", 0.9857, 0.5379, 0.7279], ["Sn", 0.2767, 0.5802, 0.6589], ["O", 0.2275, 0.7081, 0.6138], ["O", 0.4377, 0.312, 0.8057], ["O", 0.9625, 0.0845, 0.7304], ["Sn", 0.0747, 0.4202, 0.5818], ["Sn", 0.8641, 0.0169, 0.6816], ["O", 0.5334, 0.8023, 0.5603], ["O", 0.7843, 0.5001, 0.9569], ["O", 0.0613, 0.5458, 0.4672], ["O", 0.4366, 0.386, 0.594], ["O", 0.9998, 0.7192, 0.949], ["Sn", 0.1534, 0.3612, 0.8239], ["O", 0.2586, 0.1985, 0.4847], ["O", 0.716, 0.8849, 0.6417], ["O", 0.3722, 0.3654, 0.4468], ["O", 0.6704, 0.7352, 0.4736], ["O", 0.9397, 0.7245, 0.6218], ["Sn", 0.1084, 0.1083, 0.6057], ["Sn", 0.6254, 0.1296, 0.914], ["O", 0.062, 0.0327, 0.4613], ["O", 0.864, 0.8776, 0.4457], ["O", 0.4621, 0.6177, 0.638], ["O", 0.6945, 0.6619, 0.8263], ["Sn", 0.6221, 0.2872, 0.7988], ["Sn", 0.3889, 0.8936, 0.8005], ["O", 0.275, 0.9851, 0.7519], ["O", 0.2575, 0.2647, 0.8633], ["O", 0.5783, 0.2132, 0.8574]]}, "structure_after_r2scan": {"lattice_angstrom": [[10.88, 0.0, 0.0], [0.0, 10.88, 0.0], [0.0, 0.0, 31.834]], "sites_fractional": [["Si", 0.9699, 0.9722, 0.4271], ["Si", 0.2733, 0.2576, 0.4314], ["Si", 0.9891, 0.4797, 0.4288], ["Si", 0.2391, 0.7984, 0.4348], ["Si", 0.4767, 0.9715, 0.4259], ["Si", 0.7863, 0.2698, 0.4302], ["Si", 0.4766, 0.4698, 0.4273], ["Si", 0.7533, 0.7742, 0.4324], ["Si", 0.1254, 0.3641, 0.3871], ["Si", 0.3752, 0.1213, 0.3856], ["Si", 0.1139, 0.8781, 0.3829], ["Si", 0.3743, 0.6056, 0.3834], ["Si", 0.6317, 0.3692, 0.3892], ["Si", 0.874, 0.1226, 0.3855], ["Si", 0.6207, 0.8696, 0.3835], ["Si", 0.87, 0.6256, 0.3901], ["Si", 0.0002, 0.2453, 0.3425], ["Si", 0.2469, 0.0009, 0.3421], ["Si", 0.9949, 0.7431, 0.343], ["Si", 0.2431, 0.4913, 0.3414], ["Si", 0.5029, 0.2493, 0.3437], ["Si", 0.7461, 0.9998, 0.3424], ["Si", 0.4951, 0.7437, 0.3423], ["Si", 0.7487, 0.5009, 0.3445], ["Si", 0.125, 0.125, 0.299], ["Si", 0.375, 0.375, 0.299], ["Si", 0.125, 0.625, 0.299], ["Si", 0.375, 0.875, 0.299], ["Si", 0.625, 0.125, 0.299], ["Si", 0.875, 0.375, 0.299], ["Si", 0.625, 0.625, 0.299], ["Si", 0.875, 0.875, 0.299], ["Si", 0.0, 0.0, 0.2563], ["Si", 0.25, 0.25, 0.2563], ["Si", 0.0, 0.5, 0.2563], ["Si", 0.25, 0.75, 0.2563], ["Si", 0.5, 0.0, 0.2563], ["Si", 0.75, 0.25, 0.2563], ["Si", 0.5, 0.5, 0.2563], ["Si", 0.75, 0.75, 0.2563], ["Si", 0.125, 0.375, 0.2136], ["Si", 0.375, 0.125, 0.2136], ["Si", 0.125, 0.875, 0.2136], ["Si", 0.375, 0.625, 0.2136], ["Si", 0.625, 0.375, 0.2136], ["Si", 0.875, 0.125, 0.2136], ["Si", 0.625, 0.875, 0.2136], ["Si", 0.875, 0.625, 0.2136], ["Si", 0.0, 0.25, 0.1709], ["Si", 0.25, 0.0, 0.1709], ["Si", 0.0, 0.75, 0.1709], ["Si", 0.25, 0.5, 0.1709], ["Si", 0.5, 0.25, 0.1709], ["Si", 0.75, 0.0, 0.1709], ["Si", 0.5, 0.75, 0.1709], ["Si", 0.75, 0.5, 0.1709], ["Si", 0.125, 0.125, 0.1282], ["Si", 0.375, 0.375, 0.1282], ["Si", 0.125, 0.625, 0.1282], ["Si", 0.375, 0.875, 0.1282], ["Si", 0.625, 0.125, 0.1282], ["Si", 0.875, 0.375, 0.1282], ["Si", 0.625, 0.625, 0.1282], ["Si", 0.875, 0.875, 0.1282], ["Si", 0.0008, 0.9985, 0.0858], ["Si", 0.2526, 0.2506, 0.0835], ["Si", 0.0001, 0.5022, 0.0837], ["Si", 0.2489, 0.7517, 0.0842], ["Si", 0.4979, 0.003, 0.0837], ["Si", 0.7504, 0.2517, 0.0846], ["Si", 0.5028, 0.5015, 0.0858], ["Si", 0.7484, 0.7523, 0.0862], ["Si", 0.1293, 0.381, 0.0403], ["Si", 0.3809, 0.1299, 0.0373], ["Si", 0.127, 0.8796, 0.0403], ["Si", 0.3837, 0.6331, 0.0435], ["Si", 0.6303, 0.3822, 0.0413], ["Si", 0.8789, 0.1261, 0.0437], ["Si", 0.6253, 0.8766, 0.0428], ["Si", 0.8767, 0.6359, 0.0421], ["Si", 0.0229, 0.2302, 0.0016], ["Si", 0.2285, 0.0248, 0.9971], ["Si", 0.9759, 0.784, 0.9977], ["Si", 0.2835, 0.4894, 0.002], ["Si", 0.489, 0.2839, 0.9967], ["Si", 0.7674, 0.986, 0.0025], ["Si", 0.52, 0.7402, 0.9973], ["Si", 0.7296, 0.536, 0.0005], ["O", 0.8207, 0.7843, 0.5478], ["O", 0.0679, 0.1338, 0.5506], ["O", 0.5754, 0.8124, 0.7767], ["O", 0.471, 0.7956, 0.9529], ["O", 0.7014, 0.4511, 0.7943], ["O", 0.5186, 0.2661, 0.5145], ["Sn", 0.6543, 0.2476, 0.687], ["O", 0.7373, 0.6325, 0.6174], ["O", 0.6889, 0.045, 0.9651], ["O", 0.8146, 0.488, 0.8766], ["O", 0.5551, 0.2623, 0.9517], ["Sn", 0.1302, 0.0563, 0.801], ["O", 0.6845, 0.0491, 0.5575], ["O", 0.0402, 0.2812, 0.6227], ["O", 0.4823, 0.1833, 0.6661], ["O", 0.3661, 0.72, 0.7012], ["O", 0.8126, 0.1915, 0.6513], ["O", 0.2445, 0.1493, 0.6617], ["O", 0.5506, 0.0087, 0.4682], ["Sn", 0.3694, 0.0231, 0.6846], ["O", 0.1819, 0.9402, 0.5955], ["Sn", 0.3707, 0.3233, 0.5409], ["O", 0.2273, 0.7831, 0.8868], ["O", 0.6209, 0.6327, 0.9868], ["O", 0.8258, 0.8794, 0.7083], ["O", 0.491, 0.8561, 0.8584], ["O", 0.2631, 0.9565, 0.9536], ["O", 0.9478, 0.2815, 0.962], ["O", 0.0108, 0.3213, 0.8571], ["O", 0.9697, 0.6802, 0.8504], ["Sn", 0.9164, 0.355, 0.9076], ["O", 0.0161, 0.5126, 0.9212], ["Sn", 0.1441, 0.7293, 0.8265], ["O", 0.0023, 0.0002, 0.6429], ["Sn", 0.9506, 0.2797, 0.7553], ["Sn", 0.1563, 0.6272, 0.9153], ["O", 0.2344, 0.4417, 0.7745], ["Sn", 0.3472, 0.3011, 0.642], ["O", 0.0336, 0.3869, 0.7062], ["O", 0.5303, 0.9377, 0.7041], ["Sn", 0.172, 0.057, 0.5085], ["Sn", 0.6907, 0.878, 0.5756], ["O", 0.313, 0.7747, 0.7965], ["O", 0.8722, 0.8873, 0.986], ["Sn", 0.3995, 0.4099, 0.7532], ["O", 0.0616, 0.6051, 0.5557], ["Sn", 0.1828, 0.6155, 0.5066], ["O", 0.8854, 0.3773, 0.4433], ["Sn", 0.3407, 0.8447, 0.5733], ["O", 0.118, 0.6641, 0.7663], ["Sn", 0.5186, 0.7856, 0.6683], ["O", 0.6214, 0.5497, 0.5486], ["Sn", 0.6236, 0.1253, 0.5064], ["O", 0.3028, 0.0458, 0.8306], ["O", 0.7822, 0.9338, 0.8064], ["O", 0.3637, 0.8806, 0.4411], ["Sn", 0.8679, 0.6333, 0.9153], ["O", 0.3628, 0.4306, 0.6897], ["O", 0.5606, 0.3103, 0.7373], ["O", 0.5574, 0.059, 0.7893], ["O", 0.3219, 0.973, 0.5277], ["O", 0.1308, 0.6633, 0.6866], ["O", 0.1264, 0.1307, 0.9858], ["Sn", 0.5965, 0.5098, 0.6081], ["O", 0.8052, 0.2097, 0.8936], ["Sn", 0.6822, 0.8327, 0.8535], ["O", 0.6856, 0.3949, 0.6469], ["Sn", 0.6428, 0.6273, 0.7662], ["Sn", 0.8893, 0.6432, 0.579], ["O", 0.1644, 0.781, 0.4789], ["O", 0.842, 0.6337, 0.7606], ["O", 0.4517, 0.0701, 0.9032], ["Sn", 0.8518, 0.5514, 0.8191], ["O", 0.3773, 0.3811, 0.9869], ["O", 0.9826, 0.4483, 0.7864], ["Sn", 0.8011, 0.7267, 0.6704], ["O", 0.286, 0.6607, 0.4223], ["O", 0.2818, 0.2251, 0.5855], ["O", 0.2581, 0.5754, 0.9608], ["O", 0.1903, 0.562, 0.8549], ["Sn", 0.1095, 0.828, 0.6403], ["O", 0.7081, 0.0033, 0.8781], ["Sn", 0.2283, 0.7989, 0.7384], ["O", 0.6457, 0.6863, 0.7028], ["Sn", 0.3794, 0.8943, 0.9112], ["O", 0.349, 0.6875, 0.5303], ["O", 0.2261, 0.4516, 0.6255], ["O", 0.8901, 0.5665, 0.6814], ["O", 0.2286, 0.4405, 0.5327], ["O", 0.4176, 0.9073, 0.6309], ["O", 0.9189, 0.4665, 0.5999], ["Sn", 0.5381, 0.6679, 0.5114], ["O", 0.754, 0.7668, 0.906], ["Sn", 0.841, 0.0872, 0.8444], ["O", 0.4767, 0.5665, 0.7639], ["O", 0.4935, 0.5382, 0.4718], ["Sn", 0.8906, 0.376, 0.6586], ["O", 0.8047, 0.2116, 0.7982], ["O", 0.1056, 0.8841, 0.7846], ["O", 0.7529, 0.2016, 0.4741], ["Sn", 0.6742, 0.9529, 0.7527], ["O", 0.1988, 0.9075, 0.6876], ["O", 0.0124, 0.0415, 0.8479], ["Sn", 0.3983, 0.1942, 0.8568], ["O", 0.1145, 0.232, 0.7873], ["O", 0.7213, 0.097, 0.7186], ["O", 0.8077, 0.3332, 0.7167], ["Sn", 0.0082, 0.5607, 0.7304], ["Sn", 0.2935, 0.5942, 0.6594], ["O", 0.2428, 0.7195, 0.6129], ["O", 0.4372, 0.2963, 0.803], ["O", 0.9828, 0.1075, 0.7349], ["Sn", 0.0949, 0.4184, 0.5814], ["Sn", 0.8816, 0.0504, 0.6871], ["O", 0.5306, 0.8134, 0.5542], ["O", 0.7979, 0.5045, 0.9561], ["O", 0.0603, 0.5347, 0.4691], ["O", 0.4593, 0.3839, 0.5966], ["O", 0.0122, 0.7289, 0.9496], ["Sn", 0.1584, 0.3863, 0.8285], ["O", 0.2511, 0.2046, 0.4801], ["O", 0.6805, 0.8557, 0.6376], ["O", 0.3727, 0.3665, 0.4404], ["O", 0.6709, 0.7341, 0.4729], ["O", 0.9444, 0.7575, 0.6273], ["Sn", 0.121, 0.1164, 0.6102], ["Sn", 0.6363, 0.1394, 0.9156], ["O", 0.046, 0.0317, 0.4658], ["O", 0.8619, 0.8764, 0.4439], ["O", 0.4737, 0.6281, 0.6342], ["O", 0.699, 0.6681, 0.8265], ["Sn", 0.6265, 0.2795, 0.7981], ["Sn", 0.4276, 0.9238, 0.7999], ["O", 0.323, 0.9799, 0.7474], ["O", 0.2657, 0.3031, 0.8708], ["O", 0.5817, 0.2322, 0.8602]]}, "definitions": "The barrier for holes is the channel's valence edge less the insulator's, and that for electrons is the insulator's conduction edge less the channel's. By our own rule, the glass's valence edge passes over one filled level for every 20 anions, which in oxides usually puts it 0.2 to 0.7 eV under the highest, and with nitrogen can put it further. Its conduction edge passes over up to as many empty levels that are spread over fewer than ten atoms.", "notes_on_the_results": {"why_null": "Most of this design's stacks have no gap, so charge can cross their interfaces and pin the line-up. The mean barriers are left null, as are those of each stack with no gap."}, "run_times": ["r²SCAN and HSE06 on the channel's crystal in our DFT code (8 atoms): 26 s on 16 vCPUs (Intel Xeon).", "melt, quench and vibrations of the glass with PET-MAD, 6 runs (111 atoms): 838 to 2,584 s each on 4 vCPUs (AMD EPYC, Intel Xeon).", "r²SCAN relaxation of the glass in our DFT code, 6 runs (111 atoms): 96 to 337 s each on 16 vCPUs (AMD EPYC).", "levels of the glass in our DFT code, once with HSE06 and twice with dielectric-dependent PBE0, 6 runs (111 atoms): 281 to 1,157 s each on 16 vCPUs (AMD EPYC, Intel Xeon).", "melt and quench of the insulator on the channel with PET-MAD, 10 runs (224 atoms): 994 to 1,898 s each on 16 vCPUs (AMD EPYC, Intel Xeon).", "r²SCAN relaxation of the stack in our DFT code, 10 runs (224 atoms): 106 to 267 s each on 16 vCPUs (AMD EPYC, Intel Xeon)."]}